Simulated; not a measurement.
{"material": "amorphous Zn₄₀Sn₃₁Al₁₉Ga₁₀ oxide", "nominal_atomic_percent": {"Al": 7.74, "Ga": 4.07, "O": 59.27, "Sn": 12.63, "Zn": 16.29}, "how_its_cells_were_made": "The learned potential PET-MAD-S 1.6 cooled 6 melts of about 102 atoms (starting temperature 3100 to 3800 K) at 69 to 85 K/ps, with its pressure corrected to DFT's, to 45% of their starting temperature, and then to 300 K in a few ps. VASP, in r²SCAN+rVV10 without spin, then relaxed each glass's atoms and volume at 0 K. Springs kept the hot anions from pairing. So fast a quench leaves more disorder than a real glass has, and the composition may really crystallise or unmix.", "cell": "Number 1 of 6. One cell's values scatter about the glass's.", "atoms_in_the_cell": {"Al": 8, "Ga": 4, "O": 61, "Sn": 13, "Zn": 17}, "structure": {"method": "A learned potential's quench, last relaxed in r²SCAN+rVV10 by our DFT code.", "cubic_cell_side_angstrom": 10.747, "positions_angstrom": {"Al": [[1.75, 3.04, 9.15], [0.52, 0.01, 9.98], [9.14, 10.7, 7.98], [8.44, 5.26, 8.74], [1.7, 5.26, 0.89], [5.42, 6.34, 5.48], [0.05, 0.7, 5.52], [10.19, 1.08, 2.29]], "Ga": [[8.62, 5.7, 4.72], [5.34, 9.71, 0.88], [6.3, 3.97, 0.32], [3.32, 0.19, 9.61]], "O": [[9.18, 6.72, 8.1], [3.34, 8.84, 7.76], [5.0, 10.74, 5.55], [3.96, 0.28, 0.61], [4.96, 3.2, 9.99], [0.87, 4.92, 6.36], [0.38, 5.61, 2.04], [7.46, 2.86, 10.0], [4.41, 5.46, 6.62], [9.23, 4.81, 10.23], [7.04, 5.67, 5.69], [7.35, 0.55, 7.71], [1.58, 3.76, 0.02], [5.47, 8.15, 5.55], [5.69, 2.88, 7.44], [4.32, 8.37, 10.53], [8.21, 5.16, 2.97], [6.71, 8.43, 0.53], [7.46, 8.08, 3.53], [2.04, 8.33, 2.0], [2.63, 7.61, 4.56], [0.11, 3.12, 8.58], [2.91, 3.67, 8.06], [3.31, 2.65, 2.36], [2.47, 0.09, 3.35], [2.1, 9.62, 10.03], [1.13, 7.51, 8.08], [1.06, 2.1, 5.74], [4.86, 5.86, 3.86], [6.63, 0.26, 10.62], [4.69, 0.36, 8.43], [9.62, 7.12, 5.23], [1.43, 6.73, 10.69], [9.42, 3.97, 4.85], [0.73, 0.63, 1.02], [6.63, 5.48, 8.88], [7.57, 10.45, 4.56], [3.16, 5.46, 1.85], [4.02, 6.11, 9.38], [8.96, 7.49, 0.98], [5.91, 0.09, 2.42], [0.56, 2.5, 2.9], [4.75, 8.64, 2.56], [6.2, 5.75, 0.77], [0.93, 9.91, 5.65], [10.1, 0.33, 3.96], [6.74, 2.57, 4.94], [1.9, 1.33, 9.51], [0.15, 10.21, 8.28], [10.55, 9.14, 0.03], [9.53, 1.31, 6.62], [9.6, 0.91, 9.72], [6.14, 8.16, 8.21], [9.23, 2.49, 1.46], [6.28, 2.91, 1.87], [10.56, 8.59, 3.2], [8.65, 4.0, 7.51], [3.58, 3.16, 4.96], [8.8, 10.66, 1.77], [8.98, 9.4, 6.51], [8.56, 9.27, 9.05]], "Sn": [[6.25, 1.56, 9.04], [0.14, 7.57, 1.42], [2.7, 7.71, 9.42], [1.6, 9.18, 3.96], [5.08, 9.48, 7.13], [9.48, 2.87, 10.18], [8.47, 9.42, 0.27], [3.57, 7.1, 2.87], [5.94, 9.49, 3.98], [9.03, 9.04, 4.49], [4.71, 4.47, 8.37], [5.79, 7.07, 9.97], [10.37, 3.35, 6.58]], "Zn": [[7.69, 1.09, 5.82], [4.0, 4.19, 3.28], [2.69, 4.39, 6.2], [7.94, 8.09, 7.49], [2.16, 2.02, 4.05], [7.42, 1.27, 1.46], [1.75, 2.32, 1.31], [4.92, 2.0, 5.69], [7.48, 6.75, 2.0], [1.53, 9.31, 7.3], [2.34, 10.23, 1.42], [4.71, 1.52, 2.05], [7.1, 3.85, 6.4], [0.02, 6.57, 6.74], [7.26, 3.56, 3.41], [10.11, 4.07, 2.83], [10.28, 8.15, 9.03]]}}, "density": {"method": "The volume that VASP's r²SCAN+rVV10 gave after the learned potential's quench.", "known_error": "It was 4% from the measured density (root mean square) in 45 oxide glasses and dense films.", "g_per_cm3": 5.52}, "thermal_conductivity": {"method": "Calculated by the harmonic theory of Allen and Feldman, in r²SCAN+rVV10 without spin, by our plane-wave PAW DFT code. That relaxed the cell's atoms again at its volume, to 0.003 eV/Å, and found its force constants by perturbation theory, at 500 eV and Γ. They were interpolated to 4×4×4 wavevectors, with the long-ranged forces of the Born charges. A mode's diffusivity sums its couplings to the others by the heat flux, and we gave that sum's delta function a Gaussian's standard deviation of 1.1 meV, which is four spacings of the lower half of the modes. The modes have Bose–Einstein statistics, and the structure is frozen at every temperature. Anharmonicity, the long free paths of sound waves, any electrons' heat and a film's interfaces are left out.", "known_error": "It usually reads low, and it failed its check on films. For about 55 bulk oxide glasses at room temperature, it gave a median 0.8 of the measured value, and 0.65 to 1.1 for eight in ten. About a quarter of those were measured as diffusivities, which we multiplied by our own heat capacities. For 19 oxide and nitride films the median was 0.8 too, but that range was 0.5 to 1.6, and it predicted the changes between one laboratory's films no better than assuming none. In–Zn and In–Ga–Zn oxides read 0.45 to 0.75, and no oxide of Hf or Zr could be checked. Other temperatures are nearly unchecked, and the cold values can be much lower still, as Si₃N₄'s was at 100 K.", "at_300_k_w_per_m_k": 0.804, "along_x_y_and_z_at_300_k_w_per_m_k": [0.819, 0.828, 0.766], "by_temperature_w_per_m_k": {"100 K": 0.43, "150 K": 0.577, "200 K": 0.68, "250 K": 0.753, "300 K": 0.804, "400 K": 0.868, "500 K": 0.903, "600 K": 0.924}}, "dielectric_response": {"method": "Perturbation theory in r²SCAN+rVV10 by our DFT code, on a shifted 2×2×2 mesh, with the ions' part from the harmonic modes at Γ. One soft mode can dominate that part in a cell.", "known_error": "These weren't themselves checked against measurements. In 356 oxide cells both constants were a median 2% above those of a method in VASP, whose static constant erred by about 25% against measured oxides. That one was 1.6 to 1.8 times too high for five of nine films with much La or Zr, and only 0.4 to 0.6 of the four highest measured constants, those of Nb₂O₅, SrTa₂O₆, LaLuO₃ and a bismuth borate.", "electronic_dielectric_constant": 3.83, "static_dielectric_constant": 11.4, "mean_born_charges_e": {"Al": 2.85, "Ga": 2.9, "O": -2.0, "Sn": 3.93, "Zn": 2.13}}, "run_times": ["r²SCAN+rVV10 relaxation, perturbation theory with a field and Allen–Feldman sums in our DFT code (103 atoms): 482 s on 16 vCPUs (AMD EPYC)."]}